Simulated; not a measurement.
{"formula": "ScNbO4", "space_group": "P2/c", "property": "band gap", "method": {"name": "HSE06, without phonons or spin–orbit coupling, but for the values that name the coupling", "program": "dft", "known_error": "In our tests on 35 oxides of early transition metals to which it gave over 4 eV, HSE06's gap was always wider than the measured one, mostly an edge of absorption, by 1.0 eV on average."}, "notes": ["HSE06's band edges were sought on its k-mesh, at points where the ground state's bands lie at or near their edges, and where its own levels pointed to a narrower gap. So a place that symmetry doesn't fix is usually taken from those bands, and is only rough.", "Coordinates of k are in the reciprocal axes of the conventional cell."], "structure": {"cell": {"a": 4.822, "b": 5.688, "c": 5.092, "beta": 91.07}, "sites": [["Sc", "2e", 0, 0.1824, 0.25], ["Nb", "2f", 0.5, 0.6839, 0.25], ["O", "4g", 0.2361, 0.1144, 0.5927], ["O", "4g", 0.2815, 0.3938, 0.0622]], "relaxed_in": "r²SCAN", "starting_structure": "a calculated one from the Materials Project"}, "values": {"band_gap_eV": 5.13, "gap_type": "indirect", "valence_top_at": "near k = (0.07, 0, −0.35)", "conduction_bottom_at": "Γ", "least_direct_gap_eV": 5.17, "least_direct_gap_at": "Γ", "band_gap_with_spin_orbit_eV": 5.13}, "measured": ["The measured band gap is 4.8 eV, from a fit that includes the exciton, at room temperature, by diffuse reflectance, on a powder, taken here to be of the form with space group P2/c (Garg et al., The Journal of Physical Chemistry Letters, 2023).", "The measured optical gap is 4.8 eV, from a fit with excitons, not a Tauc plot, at room temperature, by diffuse reflectance, on a powder, taken here to be of the form with space group P2/c (Garg et al., arXiv:2401.13477, 2024).", "A measured gap includes the effects of vibrations and of spin–orbit coupling, which usually narrow it, and an optical one is lower again by the exciton's binding. Where the gap is indirect, a value that isn't said to be direct or indirect may be the lowest direct gap.", "A measured optical gap includes the effect of vibrations, which usually narrow it, by as much as 1 eV in the widest gaps. The exciton's binding lowers it too, and only some calculations include that. It can lie above a calculated one where the gap is indirect or forbidden, or where it is read from a Tauc plot, which depends on the kind of transition that is assumed.", "Measured: band gap 4.8 eV (monoclinic wolframite-type, powder, UV-vis diffuse reflectance)."], "ground_state": {"method": "r²SCAN", "program": "dft", "energy_above_hull_meV_per_atom": 0, "band_gap_eV": 3.99, "magnetic_order": "none"}, "notes_on_the_results": {"notes": ["Spin–orbit coupling doesn't change the gap in r²SCAN on this structure, and so is taken not to change HSE06's."]}, "run_times": {"this_property": ["HSE06 single point with band energies (12 atoms, 40 k-points, bands at 9 k-points): 44 s on 16 vCPUs (AMD EPYC).", "r²SCAN+SOC single point with band energies (12 atoms, 72 k-points, with a search for the band edges): 65 s on 16 vCPUs (AMD EPYC).", "Together these used 29 vCPU-minutes.", "Of these, the runs added for a study of the band edges with spin–orbit coupling used 17 vCPU-minutes."]}}